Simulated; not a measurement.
{"formula": "Rb3Ta2NCl10", "space_group": "I4/mmm", "property": "band gap", "method": {"name": "HSE06, without phonons or spin–orbit coupling, but for the values that name the coupling", "program": "dft", "known_error": "We have no test on such crystals, and in our tests on other compounds of early transition metals HSE06 was usually wider than the measured gap, mostly an edge of absorption, by 0.4 to 1.0 eV."}, "notes": ["The change that spin–orbit coupling makes to the gap is from HSE06 made self-consistent with it.", "Coordinates of k are in the reciprocal axes of the conventional cell."], "structure": {"cell": {"a": 7.03, "c": 18.163}, "sites": [["Rb", "2a", 0, 0, 0], ["Rb", "4d", 0, 0.5, 0.25], ["Ta", "4e", 0, 0, 0.3979], ["N", "2b", 0, 0, 0.5], ["Cl", "4e", 0, 0, 0.2563], ["Cl", "16m", 0.2393, 0.2393, 0.3869]], "relaxed_in": "r²SCAN+rVV10", "starting_structure": "a calculated one, made by putting other elements into a structure from the Materials Project or the Crystallography Open Database and relaxing it with the learned potential PET-OMat"}, "values": {"band_gap_eV": 3.91, "gap_type": "direct", "valence_top_at": "zone-boundary point k = (0, 0, 1)", "conduction_bottom_at": "zone-boundary point k = (0, 0, 1)", "least_direct_gap_eV": 3.91, "band_gap_with_spin_orbit_eV": 3.79, "gap_type_with_spin_orbit": "indirect, but nearly direct", "least_direct_gap_with_spin_orbit_eV": 3.82}, "ground_state": {"method": "r²SCAN+rVV10", "program": "dft", "energy_above_hull_meV_per_atom": 0, "band_gap_eV": 3.02, "band_gap_with_spin_orbit_eV": 2.94, "magnetic_order": "none"}, "notes_on_the_results": {"notes": ["The conduction bands are as low at the zone-boundary point k = (0.5, 0.5, 0), to within 0.01 eV."]}, "run_times": {"this_property": ["HSE06 single point with band energies, 2 runs (16 atoms): 14 s (9 k-points, bands at 2 k-points) and 58 s (16 k-points, bands at 4 k-points) on 16 vCPUs (Intel Xeon).", "HSE06+SOC single point with band energies (16 atoms, 9 k-points, bands at 2 k-points): 1.7 min on 16 vCPUs (Intel Xeon).", "Together these used 47 vCPU-minutes."]}}